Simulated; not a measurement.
{"formula": "Mg14NiMnO16", "space_group": "Pmmm", "property": "electric field gradients and quadrupole couplings", "method": {"name": "r²SCAN+U (U = 2.4 eV on Ni and 1.7 eV on Mn)", "program": "our DFT code", "known_error": "In our tests on 74 crystals, none a known magnet or with a U, 83 quadrupole couplings lay typically 10% from the measured ones, but small ones can be far off, and in four salts with nearly degenerate d orbitals Fe's Mössbauer splittings were mostly 1.6 to 3 times too large."}, "notes": ["The gradients are for atoms at rest. Vzz is the tensor's principal value of largest size. A coupling is the size of eQVzz/h, for the isotope's tabulated quadrupole moment Q (Stone, IAEA, INDC(NDS)-0833, 2021). A site's number counts its element's sites in the structure's order.", "The gradient at Ni is less sure than the known error says. In our repeats of gradients over 0.3 × 10²¹ V/m² that passed our other checks, our DFT code's and VASP's sizes differed by over a quarter at 17 of 48 sites of Ni and 12 of 44 of Ir, against 4% of all others.", "The gradients are those of the magnetic state, whose order, uneven filling of the orbitals or slight distortion can give a site a gradient or an asymmetry that the structure's symmetry forbids. Where it makes a site's atoms differ, the largest is given. An NQR line leaves out the hyperfine field of that order, which would split it.", "The remaining notes are on the crystal's structure and ground state.", "In our tests on oxides, the gap in r²SCAN with a U missed measured ones by 0.5 eV on average, and was about as often too wide as too narrow.", "r²SCAN+U can choose the wrong magnetic order, or give one to a crystal that really has none."], "caution": "Some of these results are doubtful; see the notes after them.", "values": {"sites": {"Mg1": {"Vzz_1e21_V_per_m2": -0.124, "asymmetry": 0.05, "isotope": "25Mg", "quadrupole_coupling_size_MHz": 0.596, "highest_NQR_line_MHz": 0.179}, "Mg2": {"Vzz_1e21_V_per_m2": -0.75, "asymmetry": 0.27, "isotope": "25Mg", "quadrupole_coupling_size_MHz": 3.61, "highest_NQR_line_MHz": 1.07}, "Mg3": {"Vzz_1e21_V_per_m2": 0.115, "asymmetry": 0.11, "isotope": "25Mg", "quadrupole_coupling_size_MHz": 0.555, "highest_NQR_line_MHz": 0.166}, "Mg4": {"Vzz_1e21_V_per_m2": -0.179, "asymmetry": 0.01, "isotope": "25Mg", "quadrupole_coupling_size_MHz": 0.863, "highest_NQR_line_MHz": 0.259}, "Mg5": {"Vzz_1e21_V_per_m2": -0.019, "asymmetry": 0.02, "isotope": "25Mg", "quadrupole_coupling_size_MHz": 0.093, "highest_NQR_line_MHz": 0.028}, "Mg6": {"Vzz_1e21_V_per_m2": -0.033, "asymmetry": 0.4, "isotope": "25Mg", "quadrupole_coupling_size_MHz": 0.157, "highest_NQR_line_MHz": 0.046}, "Mg7": {"Vzz_1e21_V_per_m2": 0.086, "asymmetry": 0.11, "isotope": "25Mg", "quadrupole_coupling_size_MHz": 0.413, "highest_NQR_line_MHz": 0.124}, "Ni": {"Vzz_1e21_V_per_m2": -3.22, "asymmetry": 0.12, "isotope": "61Ni", "quadrupole_coupling_size_MHz": 12.6, "highest_NQR_line_MHz": 6.32}, "Mn": {"Vzz_1e21_V_per_m2": -2.06, "asymmetry": 0.47, "Vzz_axis": "along a (towards a neighbouring O)", "isotope": "55Mn", "quadrupole_coupling_size_MHz": 16.4, "highest_NQR_line_MHz": 4.74}, "O1": {"Vzz_1e21_V_per_m2": -0.107, "asymmetry": 0.89, "isotope": "17O", "quadrupole_coupling_size_MHz": 0.066, "highest_NQR_line_MHz": 0.018}, "O2": {"Vzz_1e21_V_per_m2": 4.8, "asymmetry": 0.07, "isotope": "17O", "quadrupole_coupling_size_MHz": 2.97, "highest_NQR_line_MHz": 0.891}, "O3": {"Vzz_1e21_V_per_m2": 0.33, "asymmetry": 0.35, "isotope": "17O", "quadrupole_coupling_size_MHz": 0.205, "highest_NQR_line_MHz": 0.06}, "O4": {"Vzz_1e21_V_per_m2": 1.19, "asymmetry": 0.05, "isotope": "17O", "quadrupole_coupling_size_MHz": 0.735, "highest_NQR_line_MHz": 0.22}, "O5": {"Vzz_1e21_V_per_m2": -0.159, "asymmetry": 1.0, "isotope": "17O", "quadrupole_coupling_size_MHz": 0.098, "highest_NQR_line_MHz": 0.026}, "O6": {"Vzz_1e21_V_per_m2": 3.26, "asymmetry": 0.04, "isotope": "17O", "quadrupole_coupling_size_MHz": 2.02, "highest_NQR_line_MHz": 0.605}, "O7": {"Vzz_1e21_V_per_m2": 2.2, "asymmetry": 0.09, "isotope": "17O", "quadrupole_coupling_size_MHz": 1.36, "highest_NQR_line_MHz": 0.409}, "O8": {"Vzz_1e21_V_per_m2": 0.35, "asymmetry": 0.64, "isotope": "17O", "quadrupole_coupling_size_MHz": 0.219, "highest_NQR_line_MHz": 0.062}, "O9": {"Vzz_1e21_V_per_m2": 0.009, "asymmetry": 0.54, "isotope": "17O", "quadrupole_coupling_size_MHz": 0.0054, "highest_NQR_line_MHz": 0.0015}}}, "structure": {"cell": {"a": 4.22, "b": 8.442, "c": 8.441}, "sites": [["Mg", "1a", 0, 0, 0], ["Mg", "1e", 0, 0.5, 0], ["Mg", "2o", 0.5, 0.2495, 0], ["Mg", "2p", 0.5, 0.2467, 0.5], ["Mg", "2s", 0.5, 0, 0.2511], ["Mg", "2t", 0.5, 0.5, 0.2481], ["Mg", "4u", 0, 0.2483, 0.2497], ["Ni", "1c", 0, 0, 0.5], ["Mn", "1g", 0, 0.5, 0.5], ["O", "1b", 0.5, 0, 0], ["O", "1d", 0.5, 0, 0.5], ["O", "1f", 0.5, 0.5, 0], ["O", "1h", 0.5, 0.5, 0.5], ["O", "2m", 0, 0.2488, 0], ["O", "2n", 0, 0.2444, 0.5], ["O", "2q", 0, 0, 0.248], ["O", "2r", 0, 0.5, 0.2431], ["O", "4v", 0.5, 0.25, 0.2508]], "relaxed_in": "r²SCAN+U (U = 2.4 eV on Ni and 1.7 eV on Mn)", "starting_structure": "a calculated one from the Materials Project"}, "ground_state": {"method": "r²SCAN+U", "program": "our DFT code", "energy_above_hull_meV_per_atom": 7, "magnetic_order": "antiferromagnetic"}, "notes_on_the_results": {"notes": ["By Löwdin's projections, Mn's d orbitals hold 5.32 electrons, and dxy + dx²−y² − (dxz + dyz)/2 − dz² is −0.02, with z along the axis of Vzz. These counts move charge from anions to cations, so they compare only between sites with like neighbours, and to about 0.03 electron. A positive imbalance makes Vzz more positive, but uneven p orbitals, which aren't counted, often outweigh it.", "Where the asymmetry is near 1, Vzz's sign and axis say little.", "The remaining notes are on the crystal's structure and ground state.", "The lowest calculated mixture of competing phases rests on the fitted energy of Ni, with which that metal's compounds are usually off by 0.1 eV for each of its atoms, and seldom by over 0.3. Alloys and other metal-rich compounds of Ni are left out in r²SCAN+U, and one of them might lower the mixture."]}, "run_times": {"this_property": ["Our DFT code, r²SCAN+U single point with electric field gradients (64 atoms, 96 k-points, spin-polarised): 66 s on 16 vCPUs (AMD EPYC).", "Our DFT code, r²SCAN+U single point (64 atoms, 96 k-points, spin-polarised): 97 s on 16 vCPUs (AMD EPYC).", "Together these used 43 vCPU-minutes."]}}